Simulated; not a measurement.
{"formula": "NaAc(CN2)2", "space_group": "I422", "property": "relaxed structure and formation energy", "method": {"name": "r²SCAN", "program": "dft", "known_error": "On compounds other than oxides and halides in our tests, it missed measured formation enthalpies by 0.06 eV per atom and volumes by 1.6% on average."}, "notes": ["A learned potential took the relaxation's first steps, and DFT finished it. No distortion of lower symmetry was looked for, except any that an order of spins or orbitals brings, so the crystal may be unstable against one.", "The values with spin–orbit coupling rest on a further run, with no atom moved. All the others leave it out.", "The hull is built from a list of measured and predicted phases of these elements, in the same method. Most of those were relaxed by a learned potential and then loosely by DFT, which in a few left the potential's cell as it was.", "The formation energy is relative to bcc Na, fcc Ac, graphite and N₂ molecules.", "Our list of phases has no other structure of this formula, so none was compared.", "Actinium has no stable isotope, so this crystal is radioactive.", "The gap in r²SCAN is typically 20 to 30% too narrow, by our tests."], "structure": {"cell": {"a": 5.78, "c": 6.566}, "sites": [["Na", "2a", 0, 0, 0], ["Ac", "2b", 0, 0, 0.5], ["C", "4d", 0, 0.5, 0.25], ["N", "8j", 0.3497, 0.8497, 0.25]], "relaxed_in": "r²SCAN", "before_relaxation": {"source": "a calculated one from the Alexandria database", "space_group": "I422", "cell": {"a": 5.804, "c": 6.624}, "sites": [["Na", "2a", 0, 0, 0], ["Ac", "2b", 0, 0, 0.5], ["C", "4d", 0, 0.5, 0.25], ["N", "8j", 0.3491, 0.8491, 0.25]]}}, "values": {"formation_energy_eV_per_atom": -0.815, "energy_above_hull_meV_per_atom": 5, "cohesive_energy_eV_per_atom": 5.69, "band_gap_eV": 3.97, "gap_is_direct": false, "least_direct_gap_eV": 4.13, "density_g_per_cm3": 5.0, "volume_Å3_per_atom": 13.71, "magnetic_order": "none", "formation_energy_with_spin_orbit_eV_per_atom": -0.812, "band_gap_with_spin_orbit_eV": 3.92, "least_direct_gap_with_spin_orbit_eV": 4.13, "dimensions_of_bonding": 3, "is_polar": false, "nearest_neighbours_Å": {"C–N": 1.23, "Ac–N": 2.74, "Na–N": 2.74}, "neighbours": {"Na": "8 N at 2.74 Å [NaN₈ square antiprism]", "Ac": "8 N at 2.74 Å [AcN₈ square antiprism]", "C": "2 N at 1.23 Å (180° apart)", "N": "1 C at 1.23 Å, 2 Na at 2.74 Å and 2 Ac at 2.74 Å"}, "shortest_distances_of_other_pairs_Å": {"Na–Ac": 3.28}, "lowest_mixture_of_other_formulas": [{"formula": "Ac2(CN2)3", "space_group": "C2/m", "share_of_atoms": 0.688, "formation_energy_eV_per_atom": -0.928, "structure_is_by_analogy": true}, {"formula": "Na2CN2", "space_group": "C2/m", "share_of_atoms": 0.312, "formation_energy_eV_per_atom": -0.58, "structure_is_from": "the Materials Project"}], "energy_above_that_mixture_meV_per_atom": 5}, "notes_on_the_results": {"notes": ["Through its 8 N, Na shares faces with 2 Ac, edges with 4 Ac, and corners with 8 Na. Through its 8 N, Ac shares faces with 2 Na, edges with 4 Na, and corners with 8 Ac. That count leaves out C.", "No moments survive from a start with parallel spins.", "The band gap is indirect, from a point near k = (0.22, 0.22, 0) to the zone-boundary point k = (0.5, 0.5, 0). The least direct gap lies at the zone-boundary point k = (0, 0, 1). Here k is in the reciprocal axes of the conventional cell."]}, "run_times": {"relaxation_and_ground_state": ["The learned potential PET-MAD, first guess at the structure, which DFT may not use (8 atoms): 9 s on 4 vCPUs (AMD EPYC).", "r²SCAN single point, 3 runs (8 atoms): from 5 s (75 k-points) to 23 s (5×5×5 k-mesh, spin-polarised) on 4 vCPUs (Intel Xeon), summing to 45 s.", "r²SCAN relaxation (8 atoms, 5×5×5 k-mesh, 6 steps): 32 s on 4 vCPUs (Intel Xeon).", "r²SCAN single point with band energies, 2 runs (8 atoms, 5×5×5 k-mesh): 6 s (bands at 14 k-points) and 13 s (bands at 61 k-points) on 4 vCPUs (Intel Xeon).", "r²SCAN+SOC single point with band energies (8 atoms, 75 k-points, bands at 8 k-points): 38 s on 4 vCPUs (Intel Xeon).", "Together these used 9.5 vCPU-minutes."]}}